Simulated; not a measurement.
{"formula": "Bi2CoMnO6", "space_group": "C2/c", "property": "infrared spectrum", "method": {"name": "r²SCAN+U (U = 2.3 eV on Co and 1.7 eV on Mn), from the harmonic vibrations at Γ and the Born charges, with those charges from Berry phases, and with the electronic permittivity in PBEsol+U (U = 3.32 eV on Co and 3.9 eV on Mn)", "program": "dft", "known_error": "In our tests of r²SCAN on 200 measured infrared and Raman lines of 41 crystals, half of the frequencies were within 1.6% and nine in ten within 7%, soft ones worst, but no intensity was compared with a measurement; none of those tests was on a magnet."}, "notes": ["By symmetry, the optical modes are 13Ag + 14Bg, seen in Raman spectra alone; and 15Au + 15Bu, seen in infrared spectra alone.", "Only a few kinds of bond are examined in naming a mode's motion, so it may also stretch others.", "The lines are at their harmonic, transverse frequencies. Stability away from Γ wasn't calculated. Intensities are areas, averaged over directions and for a mole of the formula as it's written. A relative one has the largest as 100, and is null where symmetry forbids the line. Brackets give the direction of the field that is absorbed. Only the main shares of the kinetic energy are given.", "The values leave out spin–orbit coupling.", "The remaining notes are on the crystal's structure and ground state.", "In our tests on oxides, the gap in r²SCAN with a U missed measured ones by 0.5 eV on average, and was about as often too wide as too narrow.", "r²SCAN+U can choose the wrong magnetic order, or give one to a crystal that really has none."], "caution": "Some of these results are doubtful; see the notes after them.", "values": {"infrared_active_lines": 30, "strongest_line_cm-1": 401, "its_intensity_km_per_mol": 1039, "total_intensity_km_per_mol": 10474, "highest_polar_longitudinal_frequency_cm-1": 626, "lines": [{"frequency_cm-1": 64, "symmetry": "Au (∥ b)", "relative_intensity": 14, "raman_active": false, "kinetic_energy": "Bi 89%"}, {"frequency_cm-1": 64, "symmetry": "Ag", "relative_intensity": null, "raman_active": true, "kinetic_energy": "Bi 86%"}, {"frequency_cm-1": 71, "symmetry": "Bu (⊥ b)", "relative_intensity": 13, "raman_active": false, "kinetic_energy": "Bi 84%"}, {"frequency_cm-1": 75, "symmetry": "Bg", "relative_intensity": null, "raman_active": true, "kinetic_energy": "Bi 79%"}, {"frequency_cm-1": 88, "symmetry": "Au (∥ b)", "relative_intensity": 14, "raman_active": false, "kinetic_energy": "Bi 53%, O 32%"}, {"frequency_cm-1": 90, "symmetry": "Bu (⊥ b)", "relative_intensity": 44, "raman_active": false, "kinetic_energy": "O 53%, Bi 22%, Mn 20%"}, {"frequency_cm-1": 92, "symmetry": "Au (∥ b)", "relative_intensity": 16, "raman_active": false, "kinetic_energy": "Bi 58%, O 25%"}, {"frequency_cm-1": 97, "symmetry": "Bg", "relative_intensity": null, "raman_active": true, "kinetic_energy": "Bi 87%"}, {"frequency_cm-1": 101, "symmetry": "Ag", "relative_intensity": null, "raman_active": true, "kinetic_energy": "Bi 95%"}, {"frequency_cm-1": 103, "symmetry": "Bg", "relative_intensity": null, "raman_active": true, "kinetic_energy": "Bi 96%"}, {"frequency_cm-1": 110, "symmetry": "Ag", "relative_intensity": null, "raman_active": true, "kinetic_energy": "Bi 97%"}, {"frequency_cm-1": 140, "symmetry": "Bu (⊥ b)", "relative_intensity": 57, "raman_active": false, "kinetic_energy": "Bi 39%, O 28%, Mn 17%"}, {"frequency_cm-1": 147, "symmetry": "Bg", "relative_intensity": null, "raman_active": true, "kinetic_energy": "O 85%"}, {"frequency_cm-1": 179, "symmetry": "Au (∥ b)", "relative_intensity": 5, "raman_active": false, "kinetic_energy": "O 34%, Co 30%, Mn 19%"}, {"frequency_cm-1": 198, "symmetry": "Ag", "relative_intensity": null, "raman_active": true, "kinetic_energy": "Co 69%, O 20%"}, {"frequency_cm-1": 206, "symmetry": "Bu (⊥ b)", "relative_intensity": 4, "raman_active": false, "kinetic_energy": "Co 55%, O 24%"}, {"frequency_cm-1": 212, "symmetry": "Bg", "relative_intensity": null, "raman_active": true, "kinetic_energy": "Co 86%"}, {"frequency_cm-1": 220, "symmetry": "Au (∥ b)", "relative_intensity": 28, "raman_active": false, "kinetic_energy": "O 42%, Co 39%, Mn 17%"}, {"frequency_cm-1": 222, "symmetry": "Bg", "relative_intensity": null, "raman_active": true, "kinetic_energy": "Co 73%"}, {"frequency_cm-1": 226, "symmetry": "Ag", "relative_intensity": null, "raman_active": true, "kinetic_energy": "O 76%, Co 20%"}, {"frequency_cm-1": 237, "symmetry": "Bu (⊥ b)", "relative_intensity": 82, "raman_active": false, "kinetic_energy": "Co 69%, O 25%"}, {"frequency_cm-1": 251, "symmetry": "Bu (⊥ b)", "relative_intensity": 73, "raman_active": false, "kinetic_energy": "O 62%, Co 22%"}, {"frequency_cm-1": 265, "symmetry": "Bg", "relative_intensity": null, "raman_active": true, "kinetic_energy": "O 90%"}, {"frequency_cm-1": 277, "symmetry": "Ag", "relative_intensity": null, "raman_active": true, "kinetic_energy": "O 95%"}, {"frequency_cm-1": 278, "symmetry": "Au (∥ b)", "relative_intensity": 44, "raman_active": false, "kinetic_energy": "O 70%"}, {"frequency_cm-1": 284, "symmetry": "Bu (⊥ b)", "relative_intensity": 8, "raman_active": false, "kinetic_energy": "O 82%"}, {"frequency_cm-1": 291, "symmetry": "Au (∥ b)", "relative_intensity": 9, "raman_active": false, "kinetic_energy": "O 49%, Mn 47%"}, {"frequency_cm-1": 312, "symmetry": "Bu (⊥ b)", "relative_intensity": 4, "raman_active": false, "kinetic_energy": "O 67%, Mn 25%"}, {"frequency_cm-1": 313, "symmetry": "Bg", "relative_intensity": null, "raman_active": true, "kinetic_energy": "O 94%"}, {"frequency_cm-1": 329, "symmetry": "Au (∥ b)", "relative_intensity": 9, "raman_active": false, "kinetic_energy": "O 76%, Mn 22%"}, {"frequency_cm-1": 343, "symmetry": "Ag", "relative_intensity": null, "raman_active": true, "kinetic_energy": "O 98%"}, {"frequency_cm-1": 356, "symmetry": "Ag", "relative_intensity": null, "raman_active": true, "kinetic_energy": "O 98%"}, {"frequency_cm-1": 359, "symmetry": "Bg", "relative_intensity": null, "raman_active": true, "kinetic_energy": "O 99%"}, {"frequency_cm-1": 368, "symmetry": "Bu (⊥ b)", "relative_intensity": 3, "raman_active": false, "kinetic_energy": "O 78%, Mn 22%"}, {"frequency_cm-1": 378, "symmetry": "Au (∥ b)", "relative_intensity": 23, "raman_active": false, "kinetic_energy": "O 85%"}, {"frequency_cm-1": 394, "symmetry": "Ag", "relative_intensity": null, "raman_active": true, "kinetic_energy": "O 99%"}, {"frequency_cm-1": 395, "symmetry": "Au (∥ b)", "relative_intensity": 44, "raman_active": false, "kinetic_energy": "O 56%, Mn 42%"}, {"frequency_cm-1": 401, "symmetry": "Bu (⊥ b)", "relative_intensity": 100, "raman_active": false, "kinetic_energy": "O 53%, Mn 46%"}, {"frequency_cm-1": 403, "symmetry": "Au (∥ b)", "relative_intensity": 8, "raman_active": false, "kinetic_energy": "O 90%"}, {"frequency_cm-1": 417, "symmetry": "Bg", "relative_intensity": null, "raman_active": true, "kinetic_energy": "O 98%"}, {"frequency_cm-1": 418, "symmetry": "Bu (⊥ b)", "relative_intensity": 97, "raman_active": false, "kinetic_energy": "Mn 50%, O 49%"}, {"frequency_cm-1": 446, "symmetry": "Bu (⊥ b)", "relative_intensity": 66, "raman_active": false, "kinetic_energy": "O 67%, Mn 32%", "motion": "stretches Mn–O"}, {"frequency_cm-1": 447, "symmetry": "Ag", "relative_intensity": null, "raman_active": true, "kinetic_energy": "O 100%"}, {"frequency_cm-1": 453, "symmetry": "Au (∥ b)", "relative_intensity": 18, "raman_active": false, "kinetic_energy": "O 64%, Mn 36%", "motion": "stretches Mn–O"}, {"frequency_cm-1": 453, "symmetry": "Bg", "relative_intensity": null, "raman_active": true, "kinetic_energy": "O 100%", "motion": "stretches Mn–O"}, {"frequency_cm-1": 465, "symmetry": "Ag", "relative_intensity": null, "raman_active": true, "kinetic_energy": "O 100%", "motion": "stretches Mn–O"}, {"frequency_cm-1": 477, "symmetry": "Au (∥ b)", "relative_intensity": 84, "raman_active": false, "kinetic_energy": "O 77%, Mn 23%", "motion": "stretches Mn–O"}, {"frequency_cm-1": 481, "symmetry": "Bu (⊥ b)", "relative_intensity": 24, "raman_active": false, "kinetic_energy": "O 92%"}, {"frequency_cm-1": 500, "symmetry": "Bg", "relative_intensity": null, "raman_active": true, "kinetic_energy": "O 98%"}, {"frequency_cm-1": 514, "symmetry": "Ag", "relative_intensity": null, "raman_active": true, "kinetic_energy": "O 99%", "motion": "stretches Mn–O"}, {"frequency_cm-1": 534, "symmetry": "Bu (⊥ b)", "relative_intensity": 66, "raman_active": false, "kinetic_energy": "O 87%", "motion": "stretches Mn–O"}, {"frequency_cm-1": 537, "symmetry": "Bg", "relative_intensity": null, "raman_active": true, "kinetic_energy": "O 99%"}, {"frequency_cm-1": 543, "symmetry": "Bu (⊥ b)", "relative_intensity": 36, "raman_active": false, "kinetic_energy": "O 93%", "motion": "stretches Mn–O"}, {"frequency_cm-1": 554, "symmetry": "Au (∥ b)", "relative_intensity": 14, "raman_active": false, "kinetic_energy": "O 94%", "motion": "stretches Mn–O"}, {"frequency_cm-1": 612, "symmetry": "Bg", "relative_intensity": null, "raman_active": true, "kinetic_energy": "O 98%", "motion": "stretches Mn–O"}, {"frequency_cm-1": 615, "symmetry": "Ag", "relative_intensity": null, "raman_active": true, "kinetic_energy": "O 100%", "motion": "stretches Mn–O"}, {"frequency_cm-1": 626, "symmetry": "Au (∥ b)", "relative_intensity": 0, "raman_active": false, "kinetic_energy": "O 84%, Mn 16%", "motion": "stretches Mn–O"}]}, "structure": {"cell": {"a": 9.548, "b": 5.445, "c": 9.645, "beta": 107.98}, "sites": [["Bi", "8f", 0.1328, 0.2183, 0.6251], ["Co", "4e", 0, 0.2428, 0.25], ["Mn", "4c", 0.25, 0.25, 0], ["O", "8f", 0.0921, 0.1922, 0.0808], ["O", "8f", 0.1522, 0.0412, 0.8413], ["O", "8f", 0.1617, 0.4628, 0.3879]], "relaxed_in": "r²SCAN+U (U = 2.3 eV on Co and 1.7 eV on Mn)", "starting_structure": "a calculated one from the Materials Project"}, "ground_state": {"method": "r²SCAN+U", "program": "dft", "energy_above_hull_meV_per_atom": 22, "magnetic_order": "ferromagnetic"}, "notes_on_the_results": {"notes": ["HSE06 gave no electronic permittivity. The response to a field didn't converge with the k-points of our usual mesh, and no finer one was run. So PBEsol stood in for HSE06, with a U of 3.32 eV on Co and 3.9 eV on Mn. In our tests PBEsol+U's value was 8 to 34% above HSE06's in seven magnets, and 81% in one with a narrow gap, so it doesn't compare well with another crystal's in HSE06.", "The second strongest line, at 418 cm⁻¹, is 97% as strong as the strongest, so a small error could make them change places.", "The Born charges, as means over directions and each element's atoms, are 4.72 for Bi, 2.73 for Co, 4.06 for Mn and −2.70 for O. A line's dipole needn't follow from the mean Born charges, since their principal values run from 2.94 to 4.85 for Mn and from −3.97 to −1.87 for O.", "The remaining notes are on the crystal's structure and ground state.", "The crystal's relaxation began in space group C2 with 20 atoms in the primitive cell, and ended within 0.03 Å of the higher symmetry of space group C2/c."]}, "run_times": {"this_property": ["r²SCAN+U finite-difference Γ-point phonons with their ground state (20 atoms, 96 k-points, spin-polarised): 42 min on 16 vCPUs (AMD EPYC).", "r²SCAN+U single point with Berry-phase polarisation, 31 runs (20 atoms, 196 k-points, spin-polarised): 1.9 to 6.7 min each on 16 vCPUs (AMD EPYC), summing to 2.5 h.", "HSE06 single point (20 atoms, 32 k-points, spin-polarised): 5.5 min on 16 vCPUs (AMD EPYC).", "HSE06 DFPT permittivity and Born charges with their ground state (20 atoms, 32 k-points, spin-polarised): 40 min on 32 vCPUs (AMD EPYC).", "PBEsol+U single point, 4 runs (20 atoms, spin-polarised): from 12 s (24 k-points, light settings) to 27 s (48 k-points) on 4 vCPUs, summing to 70 s.", "PBEsol+U single point (20 atoms, 192 k-points, spin-polarised): 15 s on 16 vCPUs (AMD EPYC).", "PBEsol+U search for the lowest filling of the orbitals, 2 runs (20 atoms, 15 k-points, spin-polarised, light settings): 10 s to 1.8 min each on 4 vCPUs.", "PBEsol+U single point with band energies, 3 runs (20 atoms, 192 k-points, spin-polarised): from 19 s (bands at 15 k-points) to 30 s (bands at 162 k-points) on 16 vCPUs (AMD EPYC), summing to 69 s.", "PBEsol+U DFPT permittivity and Born charges with their ground state (20 atoms, 96 k-points, 640-point k-mesh for the field's response in a reduced basis, spin-polarised): 14 min on 32 vCPUs (Intel Xeon).", "Together these used 82 vCPU-hours."]}}